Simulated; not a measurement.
{"formula": "ZnO", "space_group": "P6_3mc", "property": "surface energy and band edges", "of": {"face": "(1 0 -1 0)", "termination": "ZnO, with ZnO at 0.93 Å beneath it as cut"}, "method": {"name": "r²SCAN on a slab, with HSE06 for the band edges that are marked so", "program": "dft", "known_error": "In our tests on ten faces, ionisation energies were on average 0.4 eV off in HSE06 and 0.8 in r²SCAN, and up to 1.1 and 1.7 too low (MgO), and seven faces' affinities 0.3 and 0.4 eV off on average, and up to 0.9 and 1.2; the surface energy is untested."}, "notes": ["The band edges are the crystal's own, and leave out the face's states in the gap.", "The cut breaks 11.9 Zn–O (1.97 Å) bonds per nm², for the two new faces together.", "The slab is bare and stoichiometric. A learned potential (PET-OMat) chose its cut and starting positions, from which r²SCAN relaxed it, with its middle held. A reconstruction may have been missed.", "The remaining notes are on the crystal's structure and ground state.", "The gap of an oxide of Zn, Cd, In or tetravalent Sn in r²SCAN is often half the real one."], "values": {"surface_energy_J_per_m2": 1.11, "ionisation_energy_eV": 6.17, "electron_affinity_eV": 4.94, "ionisation_energy_hse06_eV": 7.02, "electron_affinity_hse06_eV": 4.48, "gap_at_face_eV": 0.93, "filled_surface_states_above_valence_top_eV": 0.31, "tensile_surface_stress_averaged_over_directions_N_per_m": -1.4, "outer_atoms_move_out_from_slab_middle_A": {"Zn": -0.34, "O": -0.02}}, "measured": ["The measured ionisation energy is 7.82 eV, on the (11-20) face (quoted by Mora-Fonz et al., The Journal of Physical Chemistry C, 2015).", "The measured electron affinity is 4.6 eV, on the (10-10) face (quoted by Mora-Fonz et al., The Journal of Physical Chemistry C, 2015).", "The measured electron affinity is 4.38 eV, on the (11-20) face (quoted by Mora-Fonz et al., The Journal of Physical Chemistry C, 2015).", "A measured value depends on the face, and on how clean and flat the surface was.", "Measured: electron affinity 4.6 eV (single crystal, (10-10) face, sputtered and annealed, extrapolated to time zero after annealing, ARUPS).", "Measured: ionisation energy 7.82 eV ((10-10) face)."], "structure": {"cell": {"a": 3.236, "c": 5.21}, "sites": [["Zn", "2b", "1/3", "2/3", 0], ["O", "2b", "1/3", "2/3", 0.3798]], "relaxed_in": "r²SCAN", "starting_structure": "a measured one from the Crystallography Open Database", "slab": {"atoms": 32, "thickness_A": 22.4, "surface_cell": {"a": 3.24, "b": 5.21, "gamma": 90.0}}}, "ground_state": {"method": "r²SCAN", "program": "dft", "energy_above_hull_meV_per_atom": 0, "magnetic_order": "none"}, "run_times": {"this_property": ["The learned potential PET-OMat, screening and relaxations of candidate slabs, 3 runs (at most 128 atoms): from 26 s (1 face) to 3.5 min (12 faces) on 16 vCPUs (AMD EPYC), summing to 4.7 min.", "r²SCAN relaxation in a fixed cell, 6 runs (cell with vacuum, 4 steps): from 20 s (28 atoms, 12 k-points) to 2.7 min (60 atoms, 8 k-points) on 16 vCPUs, summing to 6.0 min.", "r²SCAN single point, 10 runs: from 2 s (4 atoms, 240 k-points) to 1.7 min (44 atoms, 16 k-points, cell with vacuum) on 4 vCPUs (AMD EPYC), summing to 5.6 min.", "r²SCAN single point, 2 runs (12 k-points, cell with vacuum): 28 s (40 atoms) and 64 s (60 atoms) on 16 vCPUs.", "r²SCAN single point with band energies, 3 runs (cell with vacuum): from 38 s (32 atoms, 28 k-points, bands at 37 k-points) to 2.5 min (60 atoms, 12 k-points, bands at 22 k-points) on 16 vCPUs (AMD EPYC), summing to 4.2 min.", "r²SCAN single point with band energies, 2 runs (4 atoms, bands at 1 k-point): 3 s (405 k-points) and 3 s (196 k-points) on 4 vCPUs (AMD EPYC).", "HSE06 single point, 4 runs: from 7 s (4 atoms, 405 k-points) to 3.9 min (40 atoms, 6 k-points, cell with vacuum) on 16 vCPUs, summing to 6.1 min.", "Together these used 6.4 vCPU-hours.", "These runs were for 3 cuts of its faces together."]}}